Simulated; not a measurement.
{"material": "amorphous Si oxynitride with 11% N", "nominal_atomic_percent": {"N": 7.2, "O": 58.27, "Si": 34.53}, "how_its_cells_were_made": "The learned potential PET-MAD-S 1.6 cooled 6 melts of about 100 atoms (starting temperature 4200 to 4500 K) at 93 to 99 K/ps, with its pressure corrected to DFT's, to 45% of their starting temperature, and then to 300 K in a few ps. VASP, in r²SCAN+rVV10 without spin, then relaxed each glass's atoms and volume at 0 K. Springs kept the hot anions from pairing. So fast a quench leaves more disorder than a real glass has, and the composition may really crystallise or unmix.", "cell": "Number 5 of 6. One cell's values scatter about the glass's.", "atoms_in_the_cell": {"N": 8, "O": 58, "Si": 35}, "structure": {"method": "A learned potential's quench, last relaxed in r²SCAN+rVV10 by our DFT code.", "cubic_cell_side_angstrom": 11.56, "positions_angstrom": {"N": [[7.87, 1.25, 1.24], [8.01, 8.82, 8.45], [8.25, 11.4, 10.24], [3.74, 2.66, 4.07], [10.65, 6.57, 2.53], [2.76, 11.21, 0.6], [1.09, 6.5, 9.44], [8.8, 0.03, 7.86]], "O": [[1.4, 2.03, 1.39], [6.07, 7.23, 4.05], [9.72, 0.43, 3.1], [6.01, 4.24, 9.27], [0.48, 8.54, 7.84], [3.05, 1.96, 6.74], [10.57, 5.82, 11.27], [0.1, 3.37, 11.03], [7.24, 2.05, 8.61], [10.74, 4.49, 8.96], [5.01, 11.34, 10.42], [2.38, 1.5, 9.38], [1.43, 6.44, 6.49], [0.49, 0.56, 11.04], [5.27, 5.75, 11.3], [5.57, 3.05, 1.77], [8.41, 8.32, 10.94], [5.31, 0.57, 1.25], [4.27, 6.88, 2.05], [7.38, 6.35, 9.66], [4.75, 9.14, 9.31], [7.45, 9.92, 6.1], [8.27, 7.81, 1.8], [11.55, 1.91, 8.78], [2.99, 4.43, 6.02], [8.15, 3.28, 5.81], [3.71, 11.31, 8.07], [7.31, 10.15, 0.92], [4.92, 6.52, 8.81], [6.24, 11.02, 8.08], [6.44, 2.62, 4.04], [1.12, 6.9, 0.64], [3.33, 7.5, 11.16], [0.9, 10.98, 8.69], [8.77, 2.99, 3.22], [8.83, 7.72, 4.24], [7.56, 7.16, 6.28], [10.31, 9.75, 9.46], [1.14, 8.94, 10.4], [6.92, 0.96, 5.97], [5.36, 3.15, 6.31], [9.88, 6.95, 9.11], [9.37, 2.33, 9.9], [10.32, 9.31, 2.8], [7.86, 5.33, 4.26], [5.51, 8.39, 7.03], [0.18, 4.53, 1.84], [1.19, 5.43, 4.15], [3.48, 6.61, 4.58], [4.7, 2.07, 8.81], [5.19, 4.89, 3.46], [10.34, 2.31, 1.4], [5.89, 8.11, 0.44], [0.47, 11.18, 2.0], [10.32, 4.51, 4.47], [9.77, 10.89, 0.78], [6.2, 2.28, 10.98], [2.98, 7.89, 7.9]], "Si": [[8.43, 7.55, 9.51], [5.09, 3.25, 3.34], [5.9, 5.72, 9.8], [8.74, 4.0, 4.48], [2.32, 5.71, 5.32], [7.53, 6.85, 4.69], [0.16, 2.97, 1.02], [1.5, 7.27, 7.87], [10.81, 3.03, 9.66], [7.43, 8.57, 0.64], [4.74, 6.4, 3.55], [9.12, 1.74, 2.31], [9.53, 7.9, 2.82], [6.28, 1.86, 0.98], [8.84, 10.27, 9.01], [3.43, 1.35, 8.16], [7.37, 11.33, 6.93], [4.93, 10.7, 8.93], [10.49, 10.82, 2.23], [1.74, 7.48, 10.79], [4.54, 7.96, 8.24], [8.47, 1.16, 9.17], [6.68, 2.52, 5.62], [1.36, 0.42, 0.89], [11.32, 5.27, 3.49], [8.27, 11.34, 0.38], [4.65, 7.06, 0.49], [3.77, 3.01, 5.67], [11.38, 6.07, 1.07], [0.94, 0.81, 9.5], [6.01, 2.66, 9.44], [11.0, 5.93, 9.67], [7.14, 8.58, 6.96], [0.31, 9.54, 9.1], [4.25, 11.54, 0.24]]}}, "density": {"method": "The volume that VASP's r²SCAN+rVV10 gave after the learned potential's quench.", "known_error": "It was 4% from the measured density (root mean square) in 45 oxide glasses and dense films.", "caution": "Some of these results are doubtful; see the notes after them.", "g_per_cm3": 2.17, "notes_on_the_results": {"caution": ["In this cell, 10% of the volume lies over 2.2 Å from any atom, where another cell of this glass has 3%. Such holes can put the density, the conductivity and the dielectric constants far under a dense film's."]}}, "thermal_conductivity": {"method": "Calculated by the harmonic theory of Allen and Feldman, in r²SCAN+rVV10 without spin, by our plane-wave PAW DFT code. That relaxed the cell's atoms again at its volume, to 0.003 eV/Å, and found its force constants by perturbation theory, at 500 eV and Γ. They were interpolated to 4×4×4 wavevectors, with the long-ranged forces of the Born charges. A mode's diffusivity sums its couplings to the others by the heat flux, and we gave that sum's delta function a Gaussian's standard deviation of 1.5 meV, which is four spacings of the lower half of the modes. The modes have Bose–Einstein statistics, and the structure is frozen at every temperature. Anharmonicity, the long free paths of sound waves, any electrons' heat and a film's interfaces are left out.", "known_error": "It usually reads low, and it failed its check on films. For about 55 bulk oxide glasses at room temperature, it gave a median 0.8 of the measured value, and 0.65 to 1.1 for eight in ten. About a quarter of those were measured as diffusivities, which we multiplied by our own heat capacities. For 19 oxide and nitride films the median was 0.8 too, but that range was 0.5 to 1.6, and it predicted the changes between one laboratory's films no better than assuming none. In–Zn and In–Ga–Zn oxides read 0.45 to 0.75, and no oxide of Hf or Zr could be checked. Other temperatures are nearly unchecked, and the cold values can be much lower still, as Si₃N₄'s was at 100 K.", "at_300_k_w_per_m_k": 0.903, "along_x_y_and_z_at_300_k_w_per_m_k": [0.953, 1.02, 0.737], "by_temperature_w_per_m_k": {"100 K": 0.42, "150 K": 0.605, "200 K": 0.736, "250 K": 0.831, "300 K": 0.903, "400 K": 1.0, "500 K": 1.06, "600 K": 1.1}}, "dielectric_response": {"method": "Perturbation theory in r²SCAN+rVV10 by our DFT code, on a shifted 2×2×2 mesh, with the ions' part from the harmonic modes at Γ. One soft mode can dominate that part in a cell.", "known_error": "These weren't themselves checked against measurements. In 356 oxide cells both constants were a median 2% above those of a method in VASP, whose static constant erred by about 25% against measured oxides. That one was 1.6 to 1.8 times too high for five of nine films with much La or Zr, and only 0.4 to 0.6 of the four highest measured constants, those of Nb₂O₅, SrTa₂O₆, LaLuO₃ and a bismuth borate.", "electronic_dielectric_constant": 2.23, "static_dielectric_constant": 4.03, "mean_born_charges_e": {"N": -1.85, "O": -1.64, "Si": 3.15}}, "run_times": ["r²SCAN+rVV10 relaxation, perturbation theory with a field and Allen–Feldman sums in our DFT code (101 atoms): 444 s on 16 vCPUs (AMD EPYC)."]}